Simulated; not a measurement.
{"kind": "a ferroelectric domain wall in a random alloy", "material": "Pb₀.₆₆₇Ca₀.₃₃₃TiO₃", "phase": "the tetragonal perovskite (P4mm), whose non-polar parent is cubic", "condition": "on its own relaxed lattice", "wall": "180° wall on (100)", "method": "Plane-wave PAW DFT at 0 K, with no applied field and no zero-point energy, in the DFT code, whose builds are named with the runs below. The main method is r²SCAN+rVV10, on whose forces the structures were relaxed. The periodic cell has 180 sites and two walls, and is 35 Å long. It holds one random arrangement (number 1), with the guests spread evenly over the planes, and its lattice is the single domain's, relaxed in the host's shape. The wall's energy is the mean of four walls, from two cells in which the domains have changed places, so that the alloy's local preference for either domain cancels. One wall was then put at four places, 3.8 Å apart, which climbing elastic bands join, with the wall held flat, so that all the rows of atoms in one plane reverse together. A wall that moves row by row meets lower barriers. The learned potential PET-MAD proposed starts and steps. It relaxed 6 shaken copies of each single domain, 11 of each place of the wall and several starting paths for each band, and DFT tried the lowest. A copy of a single domain in which a row had reversed wasn't counted, though in a rich alloy one can be lower. The values in r²SCAN, PBEsol, LDA and HSE06 are single points on the main method's structures, which tend to agree better than separate relaxations would. In one test such points' barriers in the LDA and HSE06 changed by 15 mJ/m² with the cell's length, or about a fifth of a typical 180° wall's. The DFT code's energies are on a shifted 3×3×1 k-mesh, where the relaxations and the images of the bands had 2×2×1, at a cutoff of 540 eV (510 in HSE06). Its search for lower electronic states was on for each of those points, which were closed shells, without spin.", "numerical_checks": "One arrangement in a small cell is only a sample. Along one series of AlScN the wall's energy strayed from a smooth trend by up to about 20%. Barriers hold only for the cell that is named, since in AlN eight lone defects' effects on one changed by 100% of their mean size, on average, in a cell of twice the area.", "series": ["The 180° wall on (100), in PbTiO₃ alloyed with Ca, in arrangement 1, changing the share of its Pb that is replaced", "The 180° wall on (100), in PbTiO₃ with about 33% of its Pb replaced, in arrangement 1, changing the guests"], "lab_check": "No measured barrier or binding energy was found, nor any directly measured wall energy, so those are unchecked. The check on walls' widths was missed. In the main method PbTiO₃'s 90° wall has a width 2ξ of 3.5 Å, against 10 to 15 Å imaged at room temperature (65 to 77% less), and its energy of 70 mJ/m² is 40% above an estimate from those images (both as quoted in arXiv:cond-mat/0109257). Its 180° wall on SrTiO₃'s lattice goes from −90% to +90% in 1.4 cells, against 2 to 3 (arXiv:2209.01912). BaTiO₃'s 90° wall couldn't be compared, since its unstrained tetragonal phase is unstable at 0 K. PbTiO₃'s c/a is 1.086 in the main method and 1.167 in plain r²SCAN, against 1.064 at room temperature (2 and 10% more; doi:10.1107/S2052520616005114). Fe paired with an oxygen vacancy pins walls more than Nb does, as the hardening of PZT suggests (PMC5458888).", "doubts": ["Some of these results are doubtful; see the notes after them."], "wall_energy_mJ_per_m2": {"r²SCAN+rVV10": 170, "r²SCAN": 175, "PBEsol": 170, "LDA": 207, "HSE06": 207}, "mean_barrier_of_the_three_steps_in_both_directions_mJ_per_m2": {"r²SCAN+rVV10": 143, "r²SCAN": 150, "PBEsol": 153, "LDA": 173, "HSE06": 176}, "agreement": "The methods agree on the sign of the wall's energy, and span 18% of the largest value. The methods agree on the sign of the mean barrier to one step of the wall, and span 19% of the largest value.", "frame": "The wall lies in the xy plane, with the domain A above it and B below, and a step moves it upwards, so that B grows. From the non-polar parent, A's cations are shifted against its anions towards +x, and B's towards −x, and at a 90° wall both towards +z as well. A row is a line of atoms along x.", "steps": [{"band": 1, "cations_in_the_rows_that_reverse": {"Pb": 5, "Ca": 3, "Ti": 4}, "barrier_upwards_and_downwards_eV": {"r²SCAN+rVV10": [0.673, 0.588], "r²SCAN": [0.703, 0.611], "PBEsol": [0.725, 0.61], "LDA": [0.836, 0.677], "HSE06": [0.829, 0.707]}}, {"band": 2, "cations_in_the_rows_that_reverse": {"Pb": 5, "Ca": 3, "Ti": 4}, "barrier_upwards_and_downwards_eV": {"r²SCAN+rVV10": [0.494, 0.609], "r²SCAN": [0.511, 0.633], "PBEsol": [0.513, 0.638], "LDA": [0.541, 0.715], "HSE06": [0.577, 0.728]}}, {"band": 3, "cations_in_the_rows_that_reverse": {"Pb": 5, "Ca": 3, "Ti": 4}, "barrier_upwards_and_downwards_eV": {"r²SCAN+rVV10": [0.635, 0.438], "r²SCAN": [0.66, 0.464], "PBEsol": [0.686, 0.5], "LDA": [0.776, 0.601], "HSE06": [0.763, 0.608]}}], "in_r²SCAN+rVV10": {"lattice_Å": {"a": 3.845, "c": 4.159}, "shift_between_the_domains_as_a_share_of_the_pure_host's": 0.962, "wall's_area_in_the_cell_Å2": 64.0, "pure_host's_wall_energy_mJ_per_m2": 222, "bonds_and_charges": {"about": "An ion's neighbours are the counter-ions within 1.27 times the mean of its three shortest bonds.", "in_a_single_domain": {"Pb": {"ions_by_number_of_neighbours": {"8": 4, "9": 5, "10": 13, "11": 1, "12": 1}, "shortest_mean_longest_bond_Å": [2.395, 2.734, 3.203], "least_and_most_Bader_charge": [1.4, 1.43]}, "O": {"least_and_most_Bader_charge": [-1.3, -1.21]}, "Ca": {"ions_by_number_of_neighbours": {"8": 10, "9": 1, "10": 1}, "shortest_mean_longest_bond_Å": [2.345, 2.563, 3.029], "least_and_most_Bader_charge": [1.62, 1.63]}, "Ti": {"ions_by_number_of_neighbours": {"5": 22, "6": 14}, "shortest_mean_longest_bond_Å": [1.767, 1.953, 2.393], "least_and_most_Bader_charge": [2.3, 2.31]}}, "within_2.9_Å_of_the_walls": {"Pb": {"ions_by_number_of_neighbours": {"12": 4}, "shortest_mean_longest_bond_Å": [2.475, 2.822, 3.174], "least_and_most_Bader_charge": [1.43, 1.44]}, "O": {"least_and_most_Bader_charge": [-1.3, -1.23]}, "Ca": {"ions_by_number_of_neighbours": {"9": 1, "12": 3}, "shortest_mean_longest_bond_Å": [2.447, 2.726, 3.17], "least_and_most_Bader_charge": [1.63, 1.64]}, "Ti": {"ions_by_number_of_neighbours": {"5": 8, "6": 8}, "shortest_mean_longest_bond_Å": [1.783, 1.962, 2.378], "least_and_most_Bader_charge": [2.3, 2.32]}}}}, "gap_on_the_k-mesh,_which_misses_Γ,_in_a_single_domain_and_with_the_walls_eV": {"r²SCAN+rVV10": [2.44, 2.39], "HSE06": [3.33, 3.28]}, "structure_in_r²SCAN+rVV10": {"about": "The atoms within 2.9 Å of the plane where the domains were joined, in Å.", "cell": [[8.318, 0.0, 0.0], [0.0, 7.69, 0.0], [0.0, 0.0, 34.605]], "atoms": ["Ti 1.902 5.742 -1.861", "O 0.122 5.497 -1.685", "O 1.990 0.018 -2.070", "Ti 1.901 1.979 -1.861", "O 0.122 2.227 -1.686", "O 2.366 3.862 -1.765", "Ti 6.055 5.798 -1.910", "O 4.262 5.995 -1.999", "O 6.506 0.017 -1.840", "Ti 6.055 1.924 -1.911", "O 4.262 1.729 -1.998", "O 6.222 3.862 -1.944", "Pb 0.075 0.015 -0.001", "O 2.309 6.021 0.011", "Ca -0.288 3.860 0.090", "O 2.310 1.705 0.011", "Ca 4.128 0.015 -0.089", "O 6.025 5.724 0.010", "Pb 4.191 3.859 0.065", "O 6.026 2.002 0.010", "Ti 2.209 5.741 1.918", "O -0.193 5.896 1.735", "O 2.066 0.018 2.080", "Ti 2.210 1.978 1.919", "O -0.193 1.828 1.736", "O 1.669 3.862 1.690", "Ti 6.325 5.819 1.923", "O 3.976 5.512 2.134", "O 5.812 0.017 1.805", "Ti 6.325 1.902 1.923", "O 3.977 2.212 2.134", "O 6.236 3.862 1.941"]}, "notes_on_the_results": {"doubts": ["As those two cells relaxed, 1 of their 72 rows moved by over a third of a reversal, so the walls aren't all flat."]}, "run_times": ["r²SCAN+rVV10 relaxation of the unit cell, with starts or steps proposed by the learned potential PET-MAD, and its Berry phases (5 atoms): 31 s on 8 vCPUs (AMD EPYC).", "r²SCAN+rVV10 relaxations and elastic bands of a clean wall in the DFT code, with starts or steps proposed by the learned potential PET-MAD (45 atoms): 1,004 s on 8 vCPUs (AMD EPYC).", "r²SCAN+rVV10 single points, with a search for lower electronic states (45 atoms): 272 s on 8 vCPUs (AMD EPYC).", "r²SCAN+rVV10 relaxations of the alloy's two single domains, in the DFT code, with starts or steps proposed by the learned potential PET-MAD (180 atoms): 1,143 s on 16 vCPUs (AMD EPYC 9755).", "r²SCAN+rVV10 relaxations of the alloy with the wall at one place, in the DFT code, with starts or steps proposed by the learned potential PET-MAD, 5 runs (180 atoms): 318 to 1,863 s each on 16 vCPUs (AMD EPYC, Intel Xeon).", "r²SCAN+rVV10 elastic bands of one step of the wall, in the DFT code, with starts or steps proposed by the learned potential PET-MAD, 3 runs (180 atoms): 4,229 to 5,474 s each on 16 vCPUs (AMD EPYC, Intel Xeon).", "r²SCAN+rVV10 elastic band in the DFT code, repeated with more images, with starts or steps proposed by the learned potential PET-MAD, 4 runs (180 atoms): 1,143 to 3,846 s each on 16 vCPUs (AMD EPYC, Intel Xeon).", "r²SCAN+rVV10 single points, with a search for lower electronic states (180 atoms): 3,300 s on 16 vCPUs (Intel Xeon 6975P-C).", "r²SCAN single points, with a search for lower electronic states (180 atoms): 5,240 s on 16 vCPUs (Intel Xeon Platinum 8488C).", "PBEsol single points, with a search for lower electronic states (180 atoms): 964 s on 16 vCPUs (Intel Xeon 6975P-C).", "LDA single points, with a search for lower electronic states (180 atoms): 2,303 s on 16 vCPUs (Intel Xeon Platinum 8488C).", "HSE06 single points, with a search for lower electronic states (180 atoms): 445 s on one H100."]}